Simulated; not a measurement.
{"formula": "Sr2CoPdN", "space_group": "P4/mmm", "property": "magnetocrystalline anisotropy and orbital moments", "method": {"name": "r²SCAN with spin–orbit coupling, in the projected form, by second variation, summed by tetrahedra", "program": "dft", "known_error": "On 20 ferromagnetic metals in our tests, given their measured structures and orders, it had the measured easy direction for 16 and the anisotropy constant within a factor of two for 10, but another order can reverse its sign. r²SCAN has no unique form for spins that can tilt. On 60 random magnets with small cells, in the DFT code but with smearing, older PAW data and coarser k-meshes, the spin–orbit part in its multicollinear form, which we trust less, differed from the projected form's by a median of 21%, and had the other sign for 6. In the projected form, second variation came within 10% of self-consistent runs for 56 of the 58 of those that had both."}, "notes": ["The anisotropy is for 0 K, and includes the dipolar energy. We haven't tested the orbital moments against measurements.", "The remaining notes are on the crystal's structure and ground state.", "r²SCAN can give a metal moments that are too large, or that the real one lacks, and can choose the wrong order."], "caution": "The crystal's structure or ground state is in some doubt; see the notes after the results.", "structure": {"cell": {"a": 5.36, "c": 3.562}, "sites": [["Sr", "2e", 0, 0.5, 0.5], ["Co", "1a", 0, 0, 0], ["Pd", "1c", 0.5, 0.5, 0], ["N", "1b", 0, 0, 0.5]], "relaxed_in": "r²SCAN", "starting_structure": "a calculated one from the Alexandria database"}, "values": {"anisotropy_constant_MJ_per_m3": -0.75, "anisotropy_energy_meV_per_magnetic_atom": -0.48, "easy_plane_at_right_angles_to": "c", "direction_is_clear_of_the_k_point_error": true, "orbital_moments_μB": {"spins along c": {"Co": 0.027}, "spins along b": {"Co": 0.068}}}, "ground_state": {"method": "r²SCAN", "program": "dft", "energy_above_hull_meV_per_atom": 39, "magnetic_order": "antiferromagnetic"}, "notes_on_the_results": {"notes": ["In the calculated order, spins are opposed in all of the Co–Co pairs at 3.56 Å. The real crystal's pattern can be another.", "Spin–orbit coupling is added to the collinear state by second variation. In r²SCAN the spin moments within atomic spheres are Co ±1.41 μB.", "The spins lie in the plane at right angles to c. Along c they cost 0.48 meV per magnetic atom more, so K = −0.75 MJ/m³. The order has less symmetry than the crystal, and this is for the domain whose spins are reversed by the shortest step along b and kept by that along a.", "In meV per magnetic atom, the energy along b less that along c is made of −0.47 from spin–orbit coupling in second variation with smearing, +0.00 from removing the smearing and −0.01 from the dipolar fields between the atoms (without a sample's shape). Half the change in each element's spin–orbit energy is Sr +0.00, Co −0.47, Pd +0.01, N −0.02. That splits what two elements cause together equally between them, and would add up to the first part if second order were exact.", "Orbital moments are means over a site's atoms, projected on orthogonalised (Löwdin) atomic orbitals, in second variation, and positive where parallel to the atom's spin.", "The dipolar part is summed over the spin density of the run without spin–orbit coupling. It leaves out each atom's field on itself, taking an atom to be all the points that lie nearest to it.", "In its projected form, r²SCAN sees the spin density only along the direction that is being tested, so a tilt of the spins away from that direction has no exchange field.", "The finest k-mesh has 1,728 points. The directions' energies are summed on it by tetrahedra, which have no smearing but converge more slowly with the k-mesh. The density, the spin and orbital moments and the elements' shares have a Gaussian smearing of 0.1 eV. The PAW data and the cutoff, of 561 eV, are the defaults of the DFT code.", "The remaining notes are on the crystal's structure and ground state.", "The ground state's bands, in r²SCAN, touch or overlap only slightly, and that functional can close a real gap."]}, "run_times": {"this_property": ["r²SCAN single point (10 atoms, 216 k-points, spin-polarised): 39 s on 4 vCPUs (Intel Xeon).", "NumPy and SciPy, dipolar sum over the spin density: 8 s on 4 vCPUs (Intel Xeon).", "r²SCAN single point with force-theorem magnetic anisotropy, continued from the converged state (10 atoms, 216 k-points, 1,728-point k-mesh for the non-self-consistent bands, spin-polarised): 6.0 min on 4 vCPUs (Intel Xeon).", "Together these used 27 vCPU-minutes."]}}